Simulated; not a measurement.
{"series": "Responses to fields and strains: Fluorite oxides with 2 Sc on cation sites and 1 anion vacancy, in a cell of 32 formula units, as a (001) film at -1% strain", "what_changes": "the host", "about": "These values are gathered from the members' own records, and the series may have further members that aren't given here. A pair of members is compared in the methods that have both. The methods disagree on it if two put it in opposite orders, each by more than any stated margin, and it's otherwise too close to tell if one is within that margin. Signs are counted likewise. A percentage is null where the mean size is within the margin. Agreement between methods doesn't show that they're right.", "quantities": [{"quantity": "the polar phase's static permittivity normal to the film", "methods_and_checks": ["DFT, for one domain at 0 K, from structures that the learned potential PET-MAD proposed. Each functional has its own relaxations. Against measurements, the static permittivity of stress-free cells in r²SCAN+rVV10 had errors of −31 to +145% (8 values) in HfO2 and its alloys and −11 to +27% (6 values) in ZrO2 and its alloys."], "members": [{"member": "Hf0.5Zr0.5O2", "r²SCAN+rVV10": 23.9, "r²SCAN": 24.4, "PBEsol": 24.8, "LDA": 23.6}, {"member": "HfO2", "r²SCAN+rVV10": 21.2, "r²SCAN": 21.8, "PBEsol": 22.2, "LDA": 21.1}, {"member": "ZrO2", "r²SCAN+rVV10": 27.0, "r²SCAN": 27.6, "PBEsol": 27.8, "LDA": 26.5}], "agreement": {"margin": 0.3, "all methods": {"on_each_member's_sign": {"agree": 3, "disagree": 0}, "on_each_pair's_order": {"agree": 3, "disagree": 0}}, "r²SCAN against r²SCAN+rVV10": {"on_each_member's_sign": {"agree": 3, "disagree": 0}, "on_each_pair's_order": {"agree": 3, "disagree": 0}, "mean_difference": 0.567, "mean_absolute_difference_as_percent_of_the_mean_size": 2.4, "mean_absolute_difference_in_changes_between_members_as_percent_of_their_mean_size": 1.7}, "PBEsol against r²SCAN+rVV10": {"on_each_member's_sign": {"agree": 3, "disagree": 0}, "on_each_pair's_order": {"agree": 3, "disagree": 0}, "mean_difference": 0.9, "mean_absolute_difference_as_percent_of_the_mean_size": 3.7, "mean_absolute_difference_in_changes_between_members_as_percent_of_their_mean_size": 3.4}, "LDA against r²SCAN+rVV10": {"on_each_member's_sign": {"agree": 3, "disagree": 0}, "on_each_pair's_order": {"agree": 3, "disagree": 0}, "mean_difference": -0.3, "mean_absolute_difference_as_percent_of_the_mean_size": 1.2, "mean_absolute_difference_in_changes_between_members_as_percent_of_their_mean_size": 6.9}}}, {"quantity": "the polar phase's e33, in C/m²", "methods_and_checks": ["DFT, for one domain at 0 K, from structures that the learned potential PET-MAD proposed. Each functional has its own relaxations. Signs are for an axis along the polarisation, as counted from the fluorite structure. This quantity wasn't checked against measurements in HfO2 or ZrO2."], "members": [{"member": "Hf0.5Zr0.5O2", "r²SCAN+rVV10": -1.02, "r²SCAN": -0.85, "PBEsol": -0.96, "LDA": -1.15}, {"member": "HfO2", "r²SCAN+rVV10": -0.97, "r²SCAN": -0.83, "PBEsol": -0.91, "LDA": -1.07}, {"member": "ZrO2", "r²SCAN+rVV10": -1.11, "r²SCAN": -0.91, "PBEsol": -1.04, "LDA": -1.28}], "agreement": {"margin": 0.015, "all methods": {"on_each_member's_sign": {"agree": 3, "disagree": 0}, "on_each_pair's_order": {"agree": 3, "disagree": 0}}, "r²SCAN against r²SCAN+rVV10": {"on_each_member's_sign": {"agree": 3, "disagree": 0}, "on_each_pair's_order": {"agree": 3, "disagree": 0}, "mean_difference": 0.17, "mean_absolute_difference_as_percent_of_the_mean_size": 16.5, "mean_absolute_difference_in_changes_between_members_as_percent_of_their_mean_size": 42.9}, "PBEsol against r²SCAN+rVV10": {"on_each_member's_sign": {"agree": 3, "disagree": 0}, "on_each_pair's_order": {"agree": 3, "disagree": 0}, "mean_difference": 0.0633, "mean_absolute_difference_as_percent_of_the_mean_size": 6.1, "mean_absolute_difference_in_changes_between_members_as_percent_of_their_mean_size": 7.1}, "LDA against r²SCAN+rVV10": {"on_each_member's_sign": {"agree": 3, "disagree": 0}, "on_each_pair's_order": {"agree": 3, "disagree": 0}, "mean_difference": -0.133, "mean_absolute_difference_as_percent_of_the_mean_size": 12.9, "mean_absolute_difference_in_changes_between_members_as_percent_of_their_mean_size": 50.0}}}, {"quantity": "the polar phase's d33 with its plane clamped, in pm/V", "methods_and_checks": ["DFT, for one domain at 0 K, from structures that the learned potential PET-MAD proposed. Each functional has its own relaxations. Signs are for an axis along the polarisation, as counted from the fluorite structure. This quantity wasn't checked against measurements in HfO2 or ZrO2."], "members": [{"member": "Hf0.5Zr0.5O2", "r²SCAN+rVV10": -2.49, "r²SCAN": -2.08, "PBEsol": -2.44, "LDA": -2.82}, {"member": "HfO2", "r²SCAN+rVV10": -2.3, "r²SCAN": -1.96, "PBEsol": -2.27, "LDA": -2.54}, {"member": "ZrO2", "r²SCAN+rVV10": -2.8, "r²SCAN": -2.3, "PBEsol": -2.71, "LDA": -3.22}], "agreement": {"margin": 0.05, "all methods": {"on_each_member's_sign": {"agree": 3, "disagree": 0}, "on_each_pair's_order": {"agree": 3, "disagree": 0}}, "r²SCAN against r²SCAN+rVV10": {"on_each_member's_sign": {"agree": 3, "disagree": 0}, "on_each_pair's_order": {"agree": 3, "disagree": 0}, "mean_difference": 0.417, "mean_absolute_difference_as_percent_of_the_mean_size": 16.5, "mean_absolute_difference_in_changes_between_members_as_percent_of_their_mean_size": 32.0}, "PBEsol against r²SCAN+rVV10": {"on_each_member's_sign": {"agree": 3, "disagree": 0}, "on_each_pair's_order": {"agree": 3, "disagree": 0}, "mean_difference": 0.0567, "mean_absolute_difference_as_percent_of_the_mean_size": 2.2, "mean_absolute_difference_in_changes_between_members_as_percent_of_their_mean_size": 12.0}, "LDA against r²SCAN+rVV10": {"on_each_member's_sign": {"agree": 3, "disagree": 0}, "on_each_pair's_order": {"agree": 3, "disagree": 0}, "mean_difference": -0.33, "mean_absolute_difference_as_percent_of_the_mean_size": 13.0, "mean_absolute_difference_in_changes_between_members_as_percent_of_their_mean_size": 36.0}}}, {"quantity": "the tetragonal phase's static permittivity normal to the film, with its fourfold axis in the film's plane", "methods_and_checks": ["DFT, for one domain at 0 K, from structures that the learned potential PET-MAD proposed. Each functional has its own relaxations. Against measurements, the static permittivity of stress-free cells in r²SCAN+rVV10 had errors of −31 to +145% (8 values) in HfO2 and its alloys and −11 to +27% (6 values) in ZrO2 and its alloys."], "members": [{"member": "Hf0.5Zr0.5O2", "r²SCAN+rVV10": 64.3, "r²SCAN": 75.8, "PBEsol": 69.8, "LDA": 54.9}, {"member": "HfO2", "r²SCAN+rVV10": 79.9, "r²SCAN": 113.5, "PBEsol": 91.2, "LDA": 63.7}, {"member": "ZrO2", "r²SCAN+rVV10": 53.9, "r²SCAN": 61.9, "PBEsol": 59.1, "LDA": 46.8}], "agreement": {"margin": 0.6, "all methods": {"on_each_member's_sign": {"agree": 3, "disagree": 0}, "on_each_pair's_order": {"agree": 3, "disagree": 0}}, "r²SCAN against r²SCAN+rVV10": {"on_each_member's_sign": {"agree": 3, "disagree": 0}, "on_each_pair's_order": {"agree": 3, "disagree": 0}, "mean_difference": 17.7, "mean_absolute_difference_as_percent_of_the_mean_size": 26.8, "mean_absolute_difference_in_changes_between_members_as_percent_of_their_mean_size": 98.5}, "PBEsol against r²SCAN+rVV10": {"on_each_member's_sign": {"agree": 3, "disagree": 0}, "on_each_pair's_order": {"agree": 3, "disagree": 0}, "mean_difference": 7.33, "mean_absolute_difference_as_percent_of_the_mean_size": 11.1, "mean_absolute_difference_in_changes_between_members_as_percent_of_their_mean_size": 23.5}, "LDA against r²SCAN+rVV10": {"on_each_member's_sign": {"agree": 3, "disagree": 0}, "on_each_pair's_order": {"agree": 3, "disagree": 0}, "mean_difference": -10.9, "mean_absolute_difference_as_percent_of_the_mean_size": 16.5, "mean_absolute_difference_in_changes_between_members_as_percent_of_their_mean_size": 35.0}}}, {"quantity": "the monoclinic phase's static permittivity normal to the film, with its long axis (when stress-free) along the film's normal and its twofold axis in the film's plane", "methods_and_checks": ["DFT, for one domain at 0 K, from structures that the learned potential PET-MAD proposed. Each functional has its own relaxations. Against measurements, the static permittivity of stress-free cells in r²SCAN+rVV10 had errors of −31 to +145% (8 values) in HfO2 and its alloys and −11 to +27% (6 values) in ZrO2 and its alloys."], "members": [{"member": "Hf0.5Zr0.5O2", "r²SCAN+rVV10": 15.3, "r²SCAN": 15.6, "PBEsol": 16.0, "LDA": 15.1}, {"member": "HfO2", "r²SCAN+rVV10": 14.5, "r²SCAN": 14.8, "PBEsol": 15.2, "LDA": 14.4}, {"member": "ZrO2", "r²SCAN+rVV10": 16.1, "r²SCAN": 16.5, "PBEsol": 16.7, "LDA": 15.8}], "agreement": {"margin": 0.2, "all methods": {"on_each_member's_sign": {"agree": 3, "disagree": 0}, "on_each_pair's_order": {"agree": 3, "disagree": 0}}, "r²SCAN against r²SCAN+rVV10": {"on_each_member's_sign": {"agree": 3, "disagree": 0}, "on_each_pair's_order": {"agree": 3, "disagree": 0}, "mean_difference": 0.333, "mean_absolute_difference_as_percent_of_the_mean_size": 2.2, "mean_absolute_difference_in_changes_between_members_as_percent_of_their_mean_size": 6.2}, "PBEsol against r²SCAN+rVV10": {"on_each_member's_sign": {"agree": 3, "disagree": 0}, "on_each_pair's_order": {"agree": 3, "disagree": 0}, "mean_difference": 0.667, "mean_absolute_difference_as_percent_of_the_mean_size": 4.4, "mean_absolute_difference_in_changes_between_members_as_percent_of_their_mean_size": 6.3}, "LDA against r²SCAN+rVV10": {"on_each_member's_sign": {"agree": 3, "disagree": 0}, "on_each_pair's_order": {"agree": 3, "disagree": 0}, "mean_difference": -0.2, "mean_absolute_difference_as_percent_of_the_mean_size": 1.3, "mean_absolute_difference_in_changes_between_members_as_percent_of_their_mean_size": 12.5}}}]}